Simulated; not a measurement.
{"material": "TiN(001) on TaSi₂(11−21) (C40 structure)", "family": "metal films on silicides and a germanide", "design": {"metal": "TiN(001)", "substrate": "TaSi2(11-21)"}, "interface": "TiN(001) on TaSi₂(11−21) (C40 structure)", "metal_structure": "rock salt", "model": "A clean film on a clean face, at 0 K. It is strained to a common cell with at least six of its atoms to a layer, and never to a smaller one or a multiple of that, even where the two lattices match, so it usually meets the face at many different sites. The work of adhesion is the work to part them, or twice the metal's surface energy if that is less. The contact angle follows from it by the Young–Dupré equation.", "method": "r²SCAN+rVV10 with PAW at 450 eV, in the DFT code. The learned potential PET-MAD searched for the face's reconstruction and the film's placing, and DFT relaxed the lowest that it found, with the ceramic's lower half held and the film's outer layers rigid. There is no dipole correction. Each material's crystal and surface energy, and an insulator's band edges, were calculated once beforehand, and aren't among this design's timed runs.", "check_against_measurements": {"summary": "No measurement of wetting was found for these crystals, so the values are unchecked. On insulating oxides and halides, the same method's changes were 0.73 J/m² off, against 0.84 for predicting none.", "properties": {}}, "known_limit": "The work to part is the strained film's, while the metal's surface energy is the unstrained one. The contact angle, the cap on the work of adhesion and any interface energy therefore mix the two, and may be biased where the strain changes the film's area by over 5%, as it does in this cell. The size of that bias wasn't calculated.", "warnings": ["To fit the cell, the film is strained by over 7% in one direction, far more than a thick film would hold. The work to part is that strained film's, while the metal's surface energy, which sets the contact angle and caps the work of adhesion, is the unstrained one.", "The film is perfectly ordered, and none of its elements is let gather at a face. Its contact angle is only formal."], "caution": "Some of these results are doubtful; see the notes after them.", "work_of_adhesion_J_per_m2": 2.06, "work_to_part_J_per_m2": 2.06, "work_to_part_before_sides_relax_J_per_m2": 3.38, "work_to_part_by_PET_MAD_J_per_m2": 1.3, "given_back_as_sides_relax_J_per_m2": {"film": 1.11, "ceramic": 0.21}, "contact_angle_degrees": 81, "metal_surface_energy_J_per_m2": 1.78, "ceramic_surface_energy_mean_of_both_faces_J_per_m2": 2.35, "first_layer_above_highest_ceramic_atom_angstrom": 2.05, "first_layer_to_nearest_ceramic_atom": {"N–Si": {"least_angstrom": 2.07, "mean_angstrom": 2.96, "film_atoms": 14, "film_atoms_near_the_least": 1, "near_means_within_angstrom": 0.35}, "N–Ta": {"least_angstrom": 2.21, "mean_angstrom": 3.34, "film_atoms": 14, "film_atoms_near_the_least": 3, "near_means_within_angstrom": 0.35}, "Ti–Si": {"least_angstrom": 2.64, "mean_angstrom": 2.84, "film_atoms": 14, "film_atoms_near_the_least": 11, "near_means_within_angstrom": 0.35}, "Ti–Ta": {"least_angstrom": 2.75, "mean_angstrom": 3.12, "film_atoms": 14, "film_atoms_near_the_least": 8, "near_means_within_angstrom": 0.35}}, "in_the_top_angstrom_of_a_cell_of_the_bare_face": "6 Si and 3 Ta", "area_angstrom2": 115.2, "film_principal_strains": [0.02, -0.0964], "angle_as_laid_between_film_shortest_in_plane_bond_and_face_shortest_repeat_degrees": 0.0, "k_mesh": [3, 2, 1], "crystals": ["TaSi₂ is indexed in P6422, with a = 4.767 Å, c = 6.556 Å, as DFT relaxed it. It started from the Crystallography Open Database's entry 1532207, which PET-MAD relaxed first."], "structure_relaxed_by_PET_MAD": {"cell_angstrom": [[8.105, 0.0, 0.0], [-0.304, 14.21, 0.0], [0.0, 0.0, 27.299]], "elements": ["Si", "Si", "Ta", "Ta", "Si", "Si", "Ta", "Ta", "Si", "Si", "Si", "Si", "Si", "Si", "Ta", "Ta", "Si", "Si", "Si", "Si", "Ta", "Ta", "Si", "Si", "Ta", "Ta", "Si", "Si", "Si", "Si", "Si", "Si", "Ta", "Ta", "Si", "Si", "Si", "Si", "Ta", "Ta", "Si", "Si", "Ta", "Ta", "Si", "Si", "Si", "Si", "Si", "Si", "Ta", "Ta", "Si", "Si", "Si", "Si", "Ta", "Ta", "Si", "Si", "Ta", "Ta", "Si", "Si", "Si", "Si", "Si", "Si", "Ta", "Ta", "Si", "Si", "Ti", "Ti", "Ti", "Ti", "Ti", "Ti", "Ti", "Ti", "Ti", "Ti", "Ti", "Ti", "Ti", "Ti", "N", "N", "N", "N", "N", "N", "N", "N", "N", "N", "N", "N", "N", "N", "Ti", "Ti", "Ti", "Ti", "Ti", "Ti", "Ti", "Ti", "Ti", "Ti", "Ti", "Ti", "Ti", "Ti", "N", "N", "N", "N", "N", "N", "N", "N", "N", "N", "N", "N", "N", "N", "Ti", "Ti", "Ti", "Ti", "Ti", "Ti", "Ti", "Ti", "Ti", "Ti", "Ti", "Ti", "Ti", "Ti", "N", "N", "N", "N", "N", "N", "N", "N", "N", "N", "N", "N", "N", "N", "Ti", "Ti", "Ti", "Ti", "Ti", "Ti", "Ti", "Ti", "Ti", "Ti", "Ti", "Ti", "Ti", "Ti", "N", "N", "N", "N", "N", "N", "N", "N", "N", "N", "N", "N", "N", "N"], "positions_angstrom": [[6.675, 4.74, 5.5], [2.47, 11.846, 5.5], [0.03, 2.428, 5.718], [3.931, 9.533, 5.718], [1.453, 0.162, 5.658], [5.353, 7.267, 5.658], [1.06, 5.326, 5.982], [4.961, 12.43, 5.982], [3.996, 0.518, 5.812], [7.897, 7.623, 5.812], [2.499, 3.129, 5.872], [6.399, 10.234, 5.872], [5.675, 2.537, 6.167], [1.47, 9.642, 6.167], [4.274, 4.926, 6.389], [0.069, 12.031, 6.389], [7.098, 0.098, 6.205], [2.894, 7.203, 6.205], [1.434, 1.582, 7.733], [5.334, 8.687, 7.733], [6.715, 6.362, 7.795], [2.51, 13.466, 7.795], [-0.016, 4.035, 7.862], [3.884, 11.14, 7.862], [3.928, 2.273, 8.046], [7.829, 9.378, 8.046], [1.133, 6.946, 8.087], [5.033, 14.051, 8.087], [2.431, 4.708, 8.165], [6.332, 11.813, 8.165], [4.202, 6.522, 8.469], [-0.003, 13.627, 8.469], [7.039, 1.767, 8.523], [2.834, 8.872, 8.523], [5.671, 4.117, 8.577], [1.466, 11.222, 8.577], [-0.003, 5.559, 9.978], [3.909, 12.668, 9.951], [1.386, 3.226, 10.044], [5.346, 10.324, 10.079], [2.763, 0.945, 10.023], [6.764, 7.995, 10.055], [2.466, 6.248, 10.424], [6.379, 13.335, 10.393], [3.894, 3.812, 10.367], [7.846, 10.931, 10.419], [5.212, 1.554, 10.304], [1.109, 8.699, 10.408], [6.993, 3.356, 10.686], [2.843, 10.529, 10.771], [5.599, 5.723, 10.788], [1.429, 12.855, 10.715], [0.315, 0.974, 10.813], [4.28, 8.073, 10.855], [2.748, 2.407, 12.266], [6.862, 9.448, 12.21], [4.134, 0.079, 12.087], [0.107, 7.169, 12.193], [1.35, 4.775, 12.318], [5.386, 12.021, 12.299], [5.242, 3.047, 12.512], [1.17, 10.301, 12.761], [3.815, 5.277, 12.694], [-0.25, 12.562, 12.704], [6.558, 0.711, 12.575], [2.573, 7.913, 12.714], [1.648, 0.244, 12.88], [5.659, 7.372, 12.901], [0.183, 2.491, 12.988], [4.408, 9.784, 12.957], [7.076, 4.923, 12.889], [3.03, 12.154, 13.297], [5.276, 12.321, 15.436], [9.242, 12.332, 15.31], [7.562, 14.33, 14.911], [5.782, 16.35, 15.388], [11.621, 14.369, 14.877], [9.884, 16.404, 15.409], [8.056, 18.482, 15.388], [6.282, 20.471, 15.185], [12.09, 18.446, 15.411], [10.304, 20.438, 14.864], [8.503, 22.442, 15.369], [6.979, 10.283, 14.745], [12.552, 22.38, 15.377], [11.023, 10.234, 15.341], [11.334, 12.339, 15.292], [7.246, 12.253, 15.435], [5.52, 14.331, 15.437], [11.866, 16.375, 15.351], [9.606, 14.365, 15.422], [7.829, 16.409, 15.194], [6.002, 18.43, 15.525], [12.288, 20.416, 15.486], [10.092, 18.467, 15.466], [8.322, 20.466, 15.417], [6.503, 22.536, 15.469], [4.966, 10.236, 15.175], [10.508, 22.4, 15.515], [9.022, 10.248, 15.017], [5.019, 10.283, 17.478], [9.04, 10.289, 17.609], [7.29, 12.313, 17.506], [5.518, 14.341, 17.506], [11.338, 12.33, 17.506], [9.566, 14.341, 17.5], [7.792, 16.357, 17.497], [6.021, 18.419, 17.544], [11.839, 16.35, 17.527], [10.073, 18.43, 17.54], [8.29, 20.45, 17.539], [6.494, 22.494, 17.521], [12.321, 20.44, 17.554], [10.532, 22.458, 17.541], [5.258, 12.31, 17.491], [9.313, 12.308, 17.466], [7.545, 14.344, 17.507], [5.77, 16.374, 17.491], [11.595, 14.342, 17.556], [9.816, 16.379, 17.491], [8.045, 18.409, 17.506], [6.258, 20.453, 17.512], [12.093, 18.404, 17.521], [10.306, 20.442, 17.591], [8.512, 22.479, 17.491], [7.037, 10.294, 17.553], [12.569, 22.468, 17.517], [11.085, 10.288, 17.474], [5.267, 12.319, 19.686], [9.319, 12.319, 19.686], [7.539, 14.349, 19.686], [5.759, 16.379, 19.686], [11.592, 14.349, 19.686], [9.811, 16.379, 19.686], [8.031, 18.409, 19.686], [6.251, 20.439, 19.686], [12.084, 18.409, 19.686], [10.303, 20.439, 19.686], [8.523, 22.469, 19.686], [7.047, 10.289, 19.686], [12.576, 22.469, 19.686], [11.1, 10.289, 19.686], [11.346, 12.319, 19.686], [7.293, 12.319, 19.686], [5.513, 14.349, 19.686], [11.838, 16.379, 19.686], [9.565, 14.349, 19.686], [7.785, 16.379, 19.686], [6.005, 18.409, 19.686], [12.33, 20.439, 19.686], [10.057, 18.409, 19.686], [8.277, 20.439, 19.686], [6.497, 22.469, 19.686], [5.021, 10.289, 19.686], [10.549, 22.469, 19.686], [9.073, 10.289, 19.686], [5.021, 10.289, 21.799], [9.073, 10.289, 21.799], [7.293, 12.319, 21.799], [5.513, 14.349, 21.799], [11.346, 12.319, 21.799], [9.565, 14.349, 21.799], [7.785, 16.379, 21.799], [6.005, 18.409, 21.799], [11.838, 16.379, 21.799], [10.057, 18.409, 21.799], [8.277, 20.439, 21.799], [6.497, 22.469, 21.799], [12.33, 20.439, 21.799], [10.549, 22.469, 21.799], [5.267, 12.319, 21.799], [9.319, 12.319, 21.799], [7.539, 14.349, 21.799], [5.759, 16.379, 21.799], [11.592, 14.349, 21.799], [9.811, 16.379, 21.799], [8.031, 18.409, 21.799], [6.251, 20.439, 21.799], [12.084, 18.409, 21.799], [10.303, 20.439, 21.799], [8.523, 22.469, 21.799], [7.047, 10.289, 21.799], [12.576, 22.469, 21.799], [11.1, 10.289, 21.799]]}, "structure_relaxed_by_DFT": {"cell_angstrom": [[8.105, 0.0, 0.0], [-0.304, 14.21, 0.0], [0.0, 0.0, 27.299]], "elements": ["Si", "Si", "Ta", "Ta", "Si", "Si", "Ta", "Ta", "Si", "Si", "Si", "Si", "Si", "Si", "Ta", "Ta", "Si", "Si", "Si", "Si", "Ta", "Ta", "Si", "Si", "Ta", "Ta", "Si", "Si", "Si", "Si", "Si", "Si", "Ta", "Ta", "Si", "Si", "Si", "Si", "Ta", "Ta", "Si", "Si", "Ta", "Ta", "Si", "Si", "Si", "Si", "Si", "Si", "Ta", "Ta", "Si", "Si", "Si", "Si", "Ta", "Ta", "Si", "Si", "Ta", "Ta", "Si", "Si", "Si", "Si", "Si", "Si", "Ta", "Ta", "Si", "Si", "Ti", "Ti", "Ti", "Ti", "Ti", "Ti", "Ti", "Ti", "Ti", "Ti", "Ti", "Ti", "Ti", "Ti", "N", "N", "N", "N", "N", "N", "N", "N", "N", "N", "N", "N", "N", "N", "Ti", "Ti", "Ti", "Ti", "Ti", "Ti", "Ti", "Ti", "Ti", "Ti", "Ti", "Ti", "Ti", "Ti", "N", "N", "N", "N", "N", "N", "N", "N", "N", "N", "N", "N", "N", "N", "Ti", "Ti", "Ti", "Ti", "Ti", "Ti", "Ti", "Ti", "Ti", "Ti", "Ti", "Ti", "Ti", "Ti", "N", "N", "N", "N", "N", "N", "N", "N", "N", "N", "N", "N", "N", "N", "Ti", "Ti", "Ti", "Ti", "Ti", "Ti", "Ti", "Ti", "Ti", "Ti", "Ti", "Ti", "Ti", "Ti", "N", "N", "N", "N", "N", "N", "N", "N", "N", "N", "N", "N", "N", "N"], "positions_angstrom": [[6.675, 4.74, 5.5], [2.47, 11.846, 5.5], [0.03, 2.428, 5.718], [3.931, 9.533, 5.718], [1.453, 0.162, 5.658], [5.353, 7.267, 5.658], [1.06, 5.326, 5.982], [4.961, 12.43, 5.982], [3.996, 0.518, 5.812], [7.897, 7.623, 5.812], [2.499, 3.129, 5.872], [6.399, 10.234, 5.872], [5.675, 2.537, 6.167], [1.47, 9.642, 6.167], [4.274, 4.926, 6.389], [0.069, 12.031, 6.389], [7.098, 0.098, 6.205], [2.894, 7.203, 6.205], [1.434, 1.582, 7.733], [5.334, 8.687, 7.733], [6.715, 6.362, 7.795], [2.51, 13.466, 7.795], [-0.016, 4.035, 7.862], [3.884, 11.14, 7.862], [3.928, 2.273, 8.046], [7.829, 9.378, 8.046], [1.133, 6.946, 8.087], [5.033, 14.051, 8.087], [2.431, 4.708, 8.165], [6.332, 11.813, 8.165], [4.202, 6.522, 8.469], [-0.003, 13.627, 8.469], [7.039, 1.767, 8.523], [2.834, 8.872, 8.523], [5.671, 4.117, 8.577], [1.466, 11.222, 8.577], [-0.004, 5.56, 9.995], [3.911, 12.661, 9.972], [1.381, 3.241, 10.05], [5.354, 10.337, 10.075], [2.766, 0.935, 10.03], [6.764, 7.99, 10.057], [2.463, 6.234, 10.442], [6.381, 13.319, 10.395], [3.892, 3.798, 10.416], [7.858, 10.921, 10.426], [5.227, 1.568, 10.337], [1.1, 8.692, 10.429], [6.98, 3.364, 10.703], [2.837, 10.515, 10.754], [5.612, 5.736, 10.782], [1.427, 12.847, 10.732], [0.311, 0.973, 10.821], [4.284, 8.077, 10.845], [2.75, 2.388, 12.285], [6.861, 9.448, 12.217], [4.123, 0.065, 12.087], [0.092, 7.14, 12.188], [1.365, 4.802, 12.44], [5.392, 12.054, 12.364], [5.244, 3.01, 12.551], [1.172, 10.283, 12.775], [3.838, 5.293, 12.717], [-0.287, 12.575, 12.718], [6.543, 0.627, 12.672], [2.58, 7.907, 12.716], [1.633, 0.256, 12.867], [5.658, 7.381, 12.895], [0.19, 2.483, 13.015], [4.434, 9.81, 12.996], [7.047, 4.91, 12.929], [3.007, 12.104, 13.203], [5.287, 12.317, 15.329], [9.274, 12.308, 15.25], [7.603, 14.322, 14.872], [5.813, 16.361, 15.309], [11.66, 14.391, 14.826], [9.9, 16.409, 15.368], [8.069, 18.478, 15.321], [6.273, 20.465, 15.156], [12.108, 18.441, 15.266], [10.291, 20.413, 14.794], [8.506, 22.449, 15.279], [7.011, 10.31, 14.723], [12.547, 22.377, 15.311], [11.027, 10.23, 15.295], [11.356, 12.354, 15.242], [7.263, 12.264, 15.39], [5.536, 14.337, 15.396], [11.88, 16.365, 15.326], [9.657, 14.375, 15.414], [7.845, 16.403, 15.2], [6.02, 18.416, 15.507], [12.29, 20.398, 15.434], [10.099, 18.44, 15.432], [8.317, 20.455, 15.409], [6.52, 22.543, 15.419], [4.978, 10.228, 15.165], [10.508, 22.395, 15.469], [9.032, 10.249, 15.074], [5.022, 10.28, 17.333], [9.056, 10.278, 17.468], [7.3, 12.313, 17.436], [5.536, 14.333, 17.441], [11.356, 12.34, 17.404], [9.59, 14.335, 17.429], [7.808, 16.352, 17.372], [6.026, 18.42, 17.469], [11.867, 16.35, 17.457], [10.09, 18.437, 17.493], [8.29, 20.454, 17.461], [6.504, 22.483, 17.444], [12.329, 20.431, 17.467], [10.542, 22.44, 17.479], [5.27, 12.303, 17.429], [9.328, 12.303, 17.416], [7.561, 14.342, 17.458], [5.792, 16.374, 17.447], [11.615, 14.343, 17.509], [9.836, 16.387, 17.444], [8.052, 18.396, 17.46], [6.264, 20.449, 17.46], [12.103, 18.392, 17.469], [10.31, 20.434, 17.531], [8.52, 22.478, 17.444], [7.045, 10.291, 17.486], [12.58, 22.47, 17.46], [11.103, 10.288, 17.421], [5.28, 12.315, 19.629], [9.333, 12.315, 19.629], [7.553, 14.345, 19.629], [5.773, 16.375, 19.629], [11.606, 14.345, 19.629], [9.825, 16.375, 19.629], [8.045, 18.405, 19.629], [6.265, 20.435, 19.629], [12.098, 18.405, 19.629], [10.317, 20.435, 19.629], [8.537, 22.465, 19.629], [7.061, 10.285, 19.629], [12.59, 22.465, 19.629], [11.114, 10.285, 19.629], [11.36, 12.315, 19.629], [7.307, 12.315, 19.629], [5.527, 14.345, 19.629], [11.852, 16.375, 19.629], [9.579, 14.345, 19.629], [7.799, 16.375, 19.629], [6.019, 18.405, 19.629], [12.344, 20.435, 19.629], [10.071, 18.405, 19.629], [8.291, 20.435, 19.629], [6.511, 22.465, 19.629], [5.034, 10.285, 19.629], [10.563, 22.465, 19.629], [9.087, 10.285, 19.629], [5.034, 10.285, 21.742], [9.087, 10.285, 21.742], [7.307, 12.315, 21.742], [5.526, 14.345, 21.742], [11.36, 12.315, 21.742], [9.579, 14.345, 21.742], [7.799, 16.375, 21.742], [6.019, 18.405, 21.742], [11.852, 16.375, 21.742], [10.071, 18.405, 21.742], [8.291, 20.435, 21.742], [6.511, 22.466, 21.742], [12.344, 20.435, 21.742], [10.563, 22.466, 21.742], [5.28, 12.315, 21.742], [9.333, 12.315, 21.742], [7.553, 14.345, 21.742], [5.773, 16.375, 21.742], [11.606, 14.345, 21.742], [9.825, 16.375, 21.742], [8.045, 18.405, 21.742], [6.265, 20.435, 21.742], [12.098, 18.405, 21.742], [10.317, 20.435, 21.742], [8.537, 22.465, 21.742], [7.061, 10.285, 21.742], [12.59, 22.465, 21.742], [11.114, 10.285, 21.742]]}, "notes_on_the_results": {"warnings": ["The first layer has been pulled out of shape. For 1 of its 14 Ti, the nearest atom of the film's other layers is 2.76 Å away, against 2.11 Å as it was laid. Parting the film just behind that layer wasn't calculated."]}, "run_times": ["search of a film's placings with PET-MAD (184 atoms): 263 s on 16 vCPUs (AMD EPYC).", "r²SCAN+rVV10 relaxation of a slab, 5 runs (72 to 184 atoms): 56 to 2,278 s each on 16 vCPUs (AMD EPYC, Intel Xeon)."]}